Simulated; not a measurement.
{"formula": "Y4C7", "space_group": "P2_1/c", "property": "point defect", "of": {"defect": "interstitial H"}, "method": {"name": "r²SCAN supercell at one k-point, searched from several starting structures in PBEsol, corrected for its size, and set against HSE06's band edges", "program": "VASP 6.6.1, with our DFT code for the band edges and the permittivity, and pydefect 0.10.1 for the correction", "known_error": "Hydrogen's levels were 0.07 eV from measured ones on average in eight semiconductors; formation energies were 0.5 eV off for Schottky and Frenkel pairs, nearly all in halides, and a like calculation of neutral oxygen vacancies was 0.8 eV off."}, "notes": ["Charges from +1 to −1 were calculated, in a supercell of 132 atoms whose images lie 11.1 Å apart. There, at one mean-value k-point, away from Γ, VASP relaxed 13 defect structures with PBEsol, and then, with r²SCAN, the best at each charge that the defect held. A relaxation stops, often at its first step in the second functional, once it is predicted to gain under 4 meV more in the first or 8 meV in the second, and that gain is counted. One that runs out of steps may have up to 50 meV left. The size correction (after Kumagai and Oba) uses a static permittivity of 27 to 36 by axis.", "Only its likeliest places were calculated, so a lower one may have been missed. Only the nearest neighbours are listed, so longer bonds may be left out.", "The remaining notes are on the crystal's structure and ground state.", "In an intermetallic compound, boride, carbide or silicide of a transition metal, the gap in r²SCAN can be too wide as well as too narrow."], "values": {"host_band_gap_eV": 1.18, "stable_charges": [1, 0], "transition_levels": [{"charges": "+1/0", "above_valence_band_eV": 1.17, "below_conduction_band_eV": 0.01, "kind": "shallow donor"}], "formation_energy_with_fermi_level_at_valence_band_top_eV": {"+1": -0.53, "0": 0.64, "-1": 2.26}, "formation_energy_with_fermi_level_in_mid_gap_eV": 0.06, "growth_for_these_energies": {"favours_the_defect": "most", "chemical_potentials_from_elements_at_0_K_eV": {"H": -0.71}, "in_equilibrium_with": ["H₂ gas at 1000 K and 1 bar"]}}, "structure": {"cell": {"a": 3.708, "b": 12.607, "c": 13.778, "beta": 98.74}, "sites": [["Y", "4e", 0.1247, 0.0392, 0.3817], ["Y", "4e", 0.1326, 0.1959, 0.7896], ["Y", "4e", 0.2642, 0.7373, 0.4924], ["Y", "4e", 0.3008, 0.015, 0.1077], ["C", "4e", 0.1674, 0.6405, 0.3243], ["C", "4e", 0.2084, 0.1169, 0.95], ["C", "4e", 0.2456, 0.1101, 0.5484], ["C", "4e", 0.3033, 0.6515, 0.243], ["C", "4e", 0.3749, 0.671, 0.1521], ["C", "4e", 0.4099, 0.5837, 0.7714], ["C", "4e", 0.4147, 0.1043, 0.6396]], "relaxed_in": "r²SCAN", "starting_structure": "a calculated one from the Materials Project"}, "ground_state": {"method": "r²SCAN", "program": "our DFT code", "energy_above_hull_meV_per_atom": 0, "magnetic_order": "none"}, "notes_on_the_results": {"notes": ["Aligned by the mean electrostatic potential, HSE06's valence-band top lies 0.28 eV below r²SCAN's, and its conduction-band bottom 0.06 eV above r²SCAN's, whose gap is 0.85 eV with the supercell's settings. Unless it is said below, a deep level stays put while those edges move, so its depth changes by that edge's shift.", "The level (+1/0) is shallow: no deeper state of its electron was found by a search that began in PBEsol, and a hydrogen-like model with a calculated band mass of 0.8 free-electron masses binds it by roughly 0.01 eV. No negative state was found to be stable in the gap (though the crossing (+1/−1) lies only 0.21 eV inside the conduction band).", "At a charge of +1, it has 1 C at 1.13 Å.", "At a charge of −1 it or the atoms near it can rearrange, but the best such structure that was found misses being stable by 0.44 eV where it comes nearest: it has 4 Y at 2.07 to 2.17 Å and 4 C at 2.36 to 2.40 Å.", "H₂ is taken as no richer than at 1000 K and 1 bar, and all else is at 0 K. With the Fermi level less than 0.53 eV above the valence-band top its energy is below zero, so it would form until it had pushed the Fermi level back."]}, "run_times": {"this_property": ["Our DFT code, r²SCAN single point (44 atoms, 16 k-points): 45 s on 4 vCPUs (Intel Xeon Platinum 8259CL).", "Our DFT code, HSE06 single point with band energies (44 atoms, 28 k-points, bands at 6 k-points): 8.2 min on 32 vCPUs (AMD EPYC).", "Our DFT code, r²SCAN single point with band energies (44 atoms, 32 k-points, bands at 4 k-points): 17 s on 16 vCPUs (AMD EPYC).", "Our DFT code, r²SCAN DFPT Γ-point phonons, permittivity and Born charges with their ground state (44 atoms, 40 k-points, further k-points of its own for the field's response): 7.5 min on 16 vCPUs (AMD EPYC).", "pydefect, finite-size charge corrections, 14 runs: 3 to 4 s each on 4 vCPUs (AMD EPYC), summing to 43 s.", "Its runs, timed or not, include those on the perfect crystal, and any on an element, but not those behind its hull of competing phases."]}}